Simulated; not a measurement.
{"title": "Te in place of Ge, by its depth in Ge(111)-2×2 with adatoms", "sort": "surface segregation", "process": "epitaxy on Ge from the vapour, or its doping, pretreatment or contamination", "equation": "Te (deep) + Ge (shallow) → Te (shallow) + Ge (deep)", "surface": "Ge(111)-2×2 with adatoms: one adatom over a second-layer atom (the T4 site) and one rest atom in each 2×2 unit, as a model of the clean face's larger reconstruction. It is clean.", "series": [{"series": "surface segregation, as the dopant changes (crystal: Ge; face: (111)-2×2 with adatoms; cover: none)", "what_changes": "the dopant", "here": "Te"}, {"series": "surface segregation, as the crystal changes (dopant: Te; face: (111)-2×2 with adatoms; cover: none)", "what_changes": "the crystal", "here": "Ge"}, {"series": "surface segregation, as the face changes (dopant: Te; crystal: Ge; cover: none)", "what_changes": "the face", "here": "(111)-2×2 with adatoms"}], "method": {"slab": "The slab has 10 atomic layers, and was built at the bulk's r²SCAN+rVV10 lattice constants. Its lowest two layers are held, as is the underside's ending of H. The top's reconstruction and cover were chosen, and weren't tested against others. The dopant was relaxed from the lattice's sites, and from those with four neighbours in the lattice also with one bond stretched. No other form, such as an interstitial, was searched for. For this record DFT relaxed all but the 36 held atoms of the slab's 135 (Ge₁₂₂H₁₂Te), in a periodic cell of 13.86 by 13.86 Å at 60° (1.66 nm²) that is 30 Å high.", "dft": "Plane-wave PAW DFT in our DFT code, with a cutoff of 510 eV (around which the plane waves fade out), a 2×2 mesh of k-points shifted from Γ by 0.5 and 0.5 of a step, Gaussian smearing of 0.02 eV and a dipole correction. Structures were converged on r²SCAN+rVV10's own forces, to 0.03 eV/Å unless a doubt says otherwise, by our optimiser, in which a learned potential only chooses the next point. Each energy is then a single point with a search for lower electronic states, magnetic ones included. The values in HSE06-D3(BJ), rev-vdW-DF2 and RPBE are such single points on r²SCAN+rVV10's structures, and not those methods' own minima or saddles. RPBE has no dispersion term, so can put a state that dispersion binds, as it does a large adsorbed molecule, far too high.", "search": "Each slab was relaxed by DFT from the built lattice, with no search for rebuilt forms, so a lower form may exist."}, "known_errors": ["This sort of step missed our check against measurements. Against 6 measured segregation enthalpies on Si(001) and Ge(001), r²SCAN+rVV10 was off by 0.29 eV on average (53% of their mean size), and too low in 4. On the same structures the error was 0.30 eV (53%) in HSE06-D3(BJ), 0.26 eV (47%) in rev-vdW-DF2, 0.28 eV (51%) in RPBE. Of 9 differences over 0.3 eV between those cases, r²SCAN+rVV10 had the right sign in 8, and was off by 0.39 eV (72%) on average. The references are all one laboratory's, from growth that may not have reached equilibrium, and no compound was checked.", "On our structures, mostly of non-metals, VASP's single points repeated 133 of r²SCAN+rVV10's barriers to 0.008 eV on average (1% of their mean size), and 159 reaction energies to 0.012 eV (1%). A finer k-mesh moved such values by under 0.01 eV on average (under 1%), and by 0.17 eV at most.", "Segregation energies can depend more on the k-mesh than that average, where the dopant gives a carrier. A dopant can also give its carrier to the surface's own states, and its energy then needn't have levelled off by the deep reference's layer.", "Energies are electronic ones, extrapolated to no smearing, with no zero-point, thermal or entropy terms and no spin–orbit coupling. They hold for this slab and coverage, and the slab's size wasn't varied for this case."], "doubts": ["Some of these results are doubtful; see the notes after them."], "values": [{"quantity": "segregation energy to an adatom's place", "definition": "The neutral slab's energy with the Te atom there, less that with it in the sixth atomic layer, so it's negative where the shallower site is favoured. There is one Te atom to 166 Å² of the face, so neither state is the dilute bulk's. Where a layer has several such sites, the lowest counts.", "eV": {"r²SCAN+rVV10": -2.44, "HSE06-D3(BJ)": -2.36, "rev-vdW-DF2": -2.14, "RPBE": -2.28}, "agreement": "The slab's 3 methods with dispersion agree on the sign, and span 0.30 eV, or 12% of r²SCAN+rVV10's value. RPBE, without dispersion, has the same sign as r²SCAN+rVV10."}, {"quantity": "segregation energy to the top atomic layer (a site that bears an adatom)", "definition": "As for the value before, at this site.", "eV": {"r²SCAN+rVV10": -2.03, "HSE06-D3(BJ)": -2.03, "rev-vdW-DF2": -1.81, "RPBE": -1.92}, "agreement": "The slab's 3 methods with dispersion agree on the sign, and span 0.22 eV, or 11% of r²SCAN+rVV10's value. RPBE, without dispersion, has the same sign as r²SCAN+rVV10."}, {"quantity": "segregation energy to the top atomic layer (a threefold site)", "definition": "As for the value before, at this site.", "eV": {"r²SCAN+rVV10": -2.12, "HSE06-D3(BJ)": -2.03, "rev-vdW-DF2": -1.86, "RPBE": -2.01}, "agreement": "The slab's 3 methods with dispersion agree on the sign, and span 0.26 eV, or 12% of r²SCAN+rVV10's value. RPBE, without dispersion, has the same sign as r²SCAN+rVV10."}, {"quantity": "segregation energy to the second atomic layer", "definition": "As for the value before, at this site.", "eV": {"r²SCAN+rVV10": -1.23, "HSE06-D3(BJ)": -1.35, "rev-vdW-DF2": -1.23, "RPBE": -1.38}, "agreement": "The slab's 3 methods with dispersion agree on the sign, and span 0.12 eV, or 10% of r²SCAN+rVV10's value. RPBE, without dispersion, has the same sign as r²SCAN+rVV10."}, {"quantity": "segregation energy to the third atomic layer", "definition": "As for the value before, at this site.", "eV": {"r²SCAN+rVV10": -0.71, "HSE06-D3(BJ)": -0.76, "rev-vdW-DF2": -0.7, "RPBE": -0.75}, "agreement": "The slab's 3 methods with dispersion agree on the sign, and span 0.06 eV, or 8% of r²SCAN+rVV10's value. RPBE, without dispersion, has the same sign as r²SCAN+rVV10."}], "states": {"about": "All of these are r²SCAN+rVV10's, unless a key names another method. An atom's number is its place in the cell, and a bonded neighbour is any atom within about 1.3 times the sum of the covalent radii, which at a saddle can be a mere contact. Bader's charges are left out where their basins were doubtful, and on a slab with covalent bonds between like atoms, where their signs can mislead. Löwdin's are on another scale, and are too positive by the electrons that their orbitals miss, as their mean shows. A slab's gap and edges are those of the whole thin slab at its k-points, surface states and underside included, so they aren't the material's own. Those points omit Γ, so they can overstate even the slab's gap, and serve only to compare states. The dipole is the whole cell's, and is positive where its positive end is on top.", "each": [{"state": "Te in an adatom's place", "formula": "Ge₁₂₂H₁₂Te", "forms_relaxed_by_dft": 1, "bonded_neighbours_Å": {"Te134": "Ge6 2.86, Ge4 2.86, Ge2 2.86, Ge16 3.15"}, "loewdin_charges_e": {"Te134": 0.13, "mean of all atoms": 0.03}, "gap_eV": {"r²SCAN+rVV10": 0.55, "HSE06-D3(BJ)": 0.82}, "band_edges_from_the_vacuum_eV": {"r²SCAN+rVV10": {"highest_filled": -4.8, "lowest_empty": -4.25}, "HSE06-D3(BJ)": {"highest_filled": -4.89, "lowest_empty": -4.07}}, "dipole_e_Å": -0.23, "positions_Å": "Ge2 9.33 0.17 21.20; Ge4 12.51 2.00 21.20; Ge6 9.33 3.84 21.20; Ge16 10.39 2.01 19.97; Te134 10.39 2.01 23.12"}, {"state": "Te in the top atomic layer (a site that bears an adatom)", "formula": "Ge₁₂₂H₁₂Te", "forms_relaxed_by_dft": 2, "bonded_neighbours_Å": {"Te6": "Ge20 2.75, Ge17 2.75, Ge16 2.78, Ge134 3.11"}, "loewdin_charges_e": {"Te6": 0.2, "mean of all atoms": 0.03}, "gap_eV": {"r²SCAN+rVV10": 0.51, "HSE06-D3(BJ)": 0.76}, "band_edges_from_the_vacuum_eV": {"r²SCAN+rVV10": {"highest_filled": -4.75, "lowest_empty": -4.24}, "HSE06-D3(BJ)": {"highest_filled": -4.81, "lowest_empty": -4.05}}, "dipole_e_Å": -0.23, "positions_Å": "Te6 9.26 3.97 21.54; Ge16 10.50 1.82 20.27; Ge17 6.65 3.86 20.66; Ge20 10.65 6.17 20.66; Ge134 10.58 1.68 23.18"}, {"state": "Te in the top atomic layer (a threefold site)", "formula": "Ge₁₂₂H₁₂Te", "forms_relaxed_by_dft": 1, "bonded_neighbours_Å": {"Te3": "Ge15 2.66, Ge14 2.67, Ge17 2.67"}, "loewdin_charges_e": {"Te3": 0.25, "mean of all atoms": 0.03}, "gap_eV": {"r²SCAN+rVV10": 0.28, "HSE06-D3(BJ)": 0.49}, "band_edges_from_the_vacuum_eV": {"r²SCAN+rVV10": {"highest_filled": -4.6, "lowest_empty": -4.32}, "HSE06-D3(BJ)": {"highest_filled": -4.64, "lowest_empty": -4.15}}, "dipole_e_Å": -0.25, "positions_Å": "Te3 5.77 2.00 21.79; Ge14 7.06 -0.09 20.71; Ge15 3.36 2.00 20.67; Ge17 7.06 4.08 20.71"}, {"state": "Te in the second atomic layer", "formula": "Ge₁₂₂H₁₂Te", "forms_relaxed_by_dft": 4, "bonded_neighbours_Å": {"Te16": "Ge28 2.58, Ge6 2.69, Ge2 2.69, Ge4 2.69, Ge134 3.13"}, "loewdin_charges_e": {"Te16": 0.47, "mean of all atoms": 0.03}, "gap_eV": {"r²SCAN+rVV10": 0.58, "HSE06-D3(BJ)": 0.84}, "band_edges_from_the_vacuum_eV": {"r²SCAN+rVV10": {"highest_filled": -4.79, "lowest_empty": -4.21}, "HSE06-D3(BJ)": {"highest_filled": -4.86, "lowest_empty": -4.02}}, "dipole_e_Å": -0.24, "positions_Å": "Ge2 9.27 0.06 21.63; Ge4 12.63 2.00 21.63; Ge6 9.27 3.94 21.63; Te16 10.39 2.01 20.14; Ge28 10.39 2.00 17.56; Ge134 10.39 2.00 23.27"}, {"state": "Te in the third atomic layer", "formula": "Ge₁₂₂H₁₂Te", "forms_relaxed_by_dft": 4, "bonded_neighbours_Å": {"Te28": "Ge38 2.66, Ge40 2.66, Ge42 2.66, Ge16 2.78"}, "loewdin_charges_e": {"Te28": 0.32, "mean of all atoms": 0.03}, "gap_eV": {"r²SCAN+rVV10": 0.61, "HSE06-D3(BJ)": 0.88}, "band_edges_from_the_vacuum_eV": {"r²SCAN+rVV10": {"highest_filled": -4.99, "lowest_empty": -4.38}, "HSE06-D3(BJ)": {"highest_filled": -5.08, "lowest_empty": -4.2}}, "dipole_e_Å": -0.48, "positions_Å": "Ge16 10.39 2.01 20.13; Te28 10.39 2.00 17.35; Ge38 11.72 -0.30 17.28; Ge40 7.73 2.00 17.28; Ge42 11.72 4.30 17.28"}, {"state": "Te in the sixth atomic layer", "formula": "Ge₁₂₂H₁₂Te", "forms_relaxed_by_dft": 4, "bonded_neighbours_Å": {"Te63": "Ge75 2.63, Ge53 2.67, Ge49 2.67, Ge52 3.21"}, "loewdin_charges_e": {"Te63": 0.3, "mean of all atoms": 0.03}, "gap_eV": {"r²SCAN+rVV10": 0.57, "HSE06-D3(BJ)": 0.81}, "band_edges_from_the_vacuum_eV": {"r²SCAN+rVV10": {"highest_filled": -4.96, "lowest_empty": -4.4}, "HSE06-D3(BJ)": {"highest_filled": -5.01, "lowest_empty": -4.21}}, "dipole_e_Å": -0.64, "positions_Å": "Ge49 4.55 -0.09 14.94; Ge52 8.88 2.00 15.32; Ge53 4.55 4.08 14.94; Te63 5.94 2.00 14.03; Ge75 5.73 2.00 11.41"}]}, "notes_on_the_results": {"doubts": ["As DFT relaxed the state “Te in the sixth atomic layer”, Ge28–Ge52 formed.", "The slab is bonded otherwise in the state “Te in an adatom's place” than in “Te in the sixth atomic layer” (Ge28–Ge52 parted), so the energy between them includes that rebuilding.", "The slab is bonded otherwise in the state “Te in the top atomic layer (a site that bears an adatom)” than in “Te in the sixth atomic layer” (Ge28–Ge52 parted), so the energy between them includes that rebuilding.", "The slab is bonded otherwise in the state “Te in the top atomic layer (a threefold site)” than in “Te in the sixth atomic layer” (Ge28–Ge52 parted), so the energy between them includes that rebuilding.", "The slab is bonded otherwise in the state “Te in the second atomic layer” than in “Te in the sixth atomic layer” (Ge28–Ge52 parted), so the energy between them includes that rebuilding.", "The slab is bonded otherwise in the state “Te in the third atomic layer” than in “Te in the sixth atomic layer” (Te28–Ge52 parted), so the energy between them includes that rebuilding."]}, "run_times": ["r²SCAN+rVV10 relaxation in our DFT code, with the learned potential PET-MAD choosing the steps, 16 runs (135 atoms): 434 to 1,510 s each on 16 vCPUs (AMD EPYC, Intel Xeon).", "r²SCAN+rVV10 single point in our DFT code, with a search for lower electronic states, 16 runs (135 atoms): 450 to 4,287 s each on 16 vCPUs (AMD EPYC, Intel Xeon).", "r²SCAN+rVV10 relaxation in our DFT code, with the learned potential PET-MAD choosing the steps, 3 runs (135 atoms): 242 to 337 s each on 32 vCPUs (AMD EPYC, Intel Xeon).", "r²SCAN+rVV10 single point in our DFT code, with a search for lower electronic states, 3 runs (135 atoms): 892 to 1,197 s each on 32 vCPUs (AMD EPYC, Intel Xeon).", "rev-vdW-DF2 single point in our DFT code, with a search for lower electronic states, 6 runs (135 atoms): 528 to 1,120 s each on 16 vCPUs (Intel Xeon).", "RPBE single point in our DFT code, with a search for lower electronic states, 6 runs (135 atoms): 362 to 731 s each on 16 vCPUs (Intel Xeon).", "HSE06-D3(BJ) single point in our DFT code, with a search for lower electronic states, 6 runs (135 atoms): 44 to 47 s each on one H100."]}